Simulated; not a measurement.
{"formula": "Ba3SbN", "space_group": "P6_3/mmc", "property": "Mössbauer parameters", "of": {"nucleus": "121Sb"}, "method": {"name": "r²SCAN+rVV10", "program": "dft", "known_error": "In our tests its isomer shifts missed 16 measured ones by 0.5 mm/s on average, and its quadrupole couplings missed 83 measured ones of various elements, three of them Sb's, by 10% in the median."}, "notes": ["The parameters are for atoms at rest. The coupling is eQVzz, for a tabulated quadrupole moment Q of −543 mb (Stone, IAEA, INDC(NDS)-0833, 2021).", "The isomer shift is against InSb, from the density at the nucleus by a straight line that is fitted to measured shifts. In our tests that line put InSb itself at +0.47 mm/s, and not at zero. How well it ranks similar crystals hasn't been tested.", "Spin–orbit coupling is left out, which can move the gradients at and beside Sb. In our tests it moved some heavy elements' by next to nothing, and Bi's in Bi₂Se₃ by over half.", "The remaining notes are on the crystal's structure and ground state.", "Without spin–orbit coupling, a narrow gap in r²SCAN+rVV10 of a compound of Sb, Te, Hg or Tl can be too wide as well as too narrow."], "caution": "The crystal's structure or ground state is in some doubt; see the notes after the results.", "values": {"sites": {"Sb": {"isomer_shift_mm_per_s": 1.21, "quadrupole_coupling_mm_per_s": -1.56, "Vzz_1e21_V_per_m2": 3.55, "asymmetry": 0, "Vzz_axis": "along c"}}}, "structure": {"cell": {"a": 7.529, "c": 6.626}, "sites": [["Ba", "6h", 0.8396, 0.6792, 0.25], ["Sb", "2c", "1/3", "2/3", 0.25], ["N", "2a", 0, 0, 0]], "relaxed_in": "r²SCAN+rVV10", "starting_structure": "a calculated one from the Materials Project"}, "ground_state": {"method": "r²SCAN+rVV10", "program": "dft", "energy_above_hull_meV_per_atom": 0, "magnetic_order": "none"}, "notes_on_the_results": {"notes": ["By Löwdin's projections, Sb's valence shell holds 1.56 s and 3.99 p electrons, of which the p orbital along the axis of Vzz holds 1.34 electrons, and the two across it 1.32 each on average. These counts move charge from anions to cations, so they compare only between sites with like neighbours, and to about 0.03 electron. So small an imbalance says little about the gradient. In a few test crystals an s electron was worth about −19 mm/s of shift, and a p electron +1.", "The remaining notes are on the crystal's structure and ground state.", "Learned potentials relaxed some other structures of this formula and put them higher, and DFT didn't calculate them, so one may still be lower."]}, "run_times": {"this_property": ["r²SCAN+rVV10 single point with electric field gradients (10 atoms, 150 k-points): 9 s on 4 vCPUs (AMD EPYC).", "r²SCAN+rVV10 single point (10 atoms, 150 k-points): 10 s on 4 vCPUs (AMD EPYC).", "Together these used 76 vCPU-seconds."]}}